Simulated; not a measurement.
{"formula": "ZnC6H2O4N2·2H2O", "space_group": "P-1", "property": "infrared spectrum", "method": {"name": "r²SCAN+rVV10, from the harmonic vibrations at Γ and the Born charges, with the response to a field in r²SCAN", "program": "dft", "known_error": "In our tests of r²SCAN on 200 measured infrared and Raman lines of 41 crystals, half of the frequencies were within 1.6% and nine in ten within 7%, soft ones worst, but no intensity was compared with a measurement."}, "notes": ["By symmetry, the optical modes are 30Ag, seen in Raman spectra alone; and 30Au, seen in infrared spectra alone.", "Only a few kinds of bond are examined in naming a mode's motion, so it may also stretch others.", "The lines are at their harmonic, transverse frequencies. Stability away from Γ wasn't calculated. Intensities are areas, averaged over directions and for a mole of the formula as it's written. A relative one has the largest as 100, and is null where symmetry forbids the line. Only the main shares of the kinetic energy are given.", "Harmonic stretches of bonds to H lie several per cent above the real ones.", "The remaining notes are on the crystal's structure and ground state.", "The gap in r²SCAN+rVV10 is typically 20 to 30% too narrow, by our tests."], "structure": {"cell": {"a": 4.973, "b": 6.392, "c": 7.007, "alpha": 100.38, "beta": 102.99, "gamma": 112.57}, "sites": [["Zn", "1a", 0, 0, 0], ["C", "2i", 0.0938, 0.8758, 0.3796], ["C", "2i", 0.1058, 0.8575, 0.576], ["C", "2i", 0.2151, 0.7454, 0.247], ["O", "2i", 0.1916, 0.7724, 0.0697], ["O", "2i", 0.3351, 0.6288, 0.3233], ["O", "2i", 0.4365, 0.287, 0.1323], ["N", "2i", 0.0132, 0.9832, 0.695], ["H", "2i", 0.1978, 0.7459, 0.6371], ["H", "2i", 0.4274, 0.436, 0.1912], ["H", "2i", 0.4182, 0.6934, 0.9452]], "relaxed_in": "r²SCAN+rVV10", "starting_structure": "a measured one from the Crystallography Open Database"}, "values": {"infrared_active_lines": 30, "strongest_line_cm-1": 3389, "its_intensity_km_per_mol": 4887, "total_intensity_km_per_mol": 15721, "highest_polar_longitudinal_frequency_cm-1": 3451, "lines": [{"frequency_cm-1": 103, "symmetry": "Au", "relative_intensity": 0, "raman_active": false, "kinetic_energy": "O 45%, Zn 34%, C 17%"}, {"frequency_cm-1": 122, "symmetry": "Ag", "relative_intensity": null, "raman_active": true, "kinetic_energy": "O 79%, C 19%", "motion": "turns C₆H₂O₄N₂ groups"}, {"frequency_cm-1": 139, "symmetry": "Ag", "relative_intensity": null, "raman_active": true, "kinetic_energy": "O 89%"}, {"frequency_cm-1": 147, "symmetry": "Au", "relative_intensity": 0, "raman_active": false, "kinetic_energy": "Zn 53%, O 21%, C 17%"}, {"frequency_cm-1": 155, "symmetry": "Au", "relative_intensity": 1, "raman_active": false, "kinetic_energy": "O 52%, C 23%", "motion": "bends C₆H₂O₄N₂ groups"}, {"frequency_cm-1": 156, "symmetry": "Ag", "relative_intensity": null, "raman_active": true, "kinetic_energy": "O 47%, C 23%, N 21%"}, {"frequency_cm-1": 178, "symmetry": "Au", "relative_intensity": 2, "raman_active": false, "kinetic_energy": "O 77%, Zn 15%"}, {"frequency_cm-1": 180, "symmetry": "Ag", "relative_intensity": null, "raman_active": true, "kinetic_energy": "O 73%, C 20%", "motion": "turns C₆H₂O₄N₂ groups"}, {"frequency_cm-1": 184, "symmetry": "Au", "relative_intensity": 0, "raman_active": false, "kinetic_energy": "O 69%, Zn 18%"}, {"frequency_cm-1": 208, "symmetry": "Ag", "relative_intensity": null, "raman_active": true, "kinetic_energy": "O 51%, C 27%"}, {"frequency_cm-1": 235, "symmetry": "Ag", "relative_intensity": null, "raman_active": true, "kinetic_energy": "O 71%, C 18%"}, {"frequency_cm-1": 236, "symmetry": "Au", "relative_intensity": 2, "raman_active": false, "kinetic_energy": "Zn 58%, O 20%"}, {"frequency_cm-1": 276, "symmetry": "Au", "relative_intensity": 0, "raman_active": false, "kinetic_energy": "O 68%", "motion": "bends C₆H₂O₄N₂ groups"}, {"frequency_cm-1": 286, "symmetry": "Ag", "relative_intensity": null, "raman_active": true, "kinetic_energy": "O 63%, C 23%"}, {"frequency_cm-1": 289, "symmetry": "Ag", "relative_intensity": null, "raman_active": true, "kinetic_energy": "O 46%, C 32%, N 18%", "motion": "bends C₆H₂O₄N₂ groups"}, {"frequency_cm-1": 292, "symmetry": "Au", "relative_intensity": 5, "raman_active": false, "kinetic_energy": "O 64%", "motion": "shifts H₂O groups"}, {"frequency_cm-1": 338, "symmetry": "Ag", "relative_intensity": null, "raman_active": true, "kinetic_energy": "O 59%, C 22%", "motion": "bends C₆H₂O₄N₂ groups"}, {"frequency_cm-1": 349, "symmetry": "Au", "relative_intensity": 2, "raman_active": false, "kinetic_energy": "O 68%, Zn 17%", "motion": "shifts H₂O groups"}, {"frequency_cm-1": 408, "symmetry": "Au", "relative_intensity": 0, "raman_active": false, "kinetic_energy": "C 59%, H 27%", "motion": "bends C₆H₂O₄N₂ groups"}, {"frequency_cm-1": 412, "symmetry": "Ag", "relative_intensity": null, "raman_active": true, "kinetic_energy": "O 74%, C 23%", "motion": "bends C₆H₂O₄N₂ groups"}, {"frequency_cm-1": 492, "symmetry": "Au", "relative_intensity": 1, "raman_active": false, "kinetic_energy": "N 57%, C 36%", "motion": "bends C₆H₂O₄N₂ groups"}, {"frequency_cm-1": 530, "symmetry": "Au", "relative_intensity": 3, "raman_active": false, "kinetic_energy": "O 60%, C 28%", "motion": "bends C₆H₂O₄N₂ groups"}, {"frequency_cm-1": 552, "symmetry": "Au", "relative_intensity": 0, "raman_active": false, "kinetic_energy": "O 57%, C 24%, N 16%", "motion": "bends C₆H₂O₄N₂ groups"}, {"frequency_cm-1": 579, "symmetry": "Ag", "relative_intensity": null, "raman_active": true, "kinetic_energy": "O 48%, C 29%, N 17%", "motion": "bends C₆H₂O₄N₂ groups"}, {"frequency_cm-1": 684, "symmetry": "Ag", "relative_intensity": null, "raman_active": true, "kinetic_energy": "C 33%, N 33%, H 29%", "motion": "bends C₆H₂O₄N₂ groups"}, {"frequency_cm-1": 696, "symmetry": "Au", "relative_intensity": 11, "raman_active": false, "kinetic_energy": "H 93%", "motion": "turns H₂O groups"}, {"frequency_cm-1": 702, "symmetry": "Ag", "relative_intensity": null, "raman_active": true, "kinetic_energy": "H 41%, N 26%, C 18%", "motion": "bends C₆H₂O₄N₂ groups"}, {"frequency_cm-1": 715, "symmetry": "Ag", "relative_intensity": null, "raman_active": true, "kinetic_energy": "H 53%, C 26%, O 15%"}, {"frequency_cm-1": 718, "symmetry": "Ag", "relative_intensity": null, "raman_active": true, "kinetic_energy": "C 45%, H 30%, N 19%", "motion": "bends C₆H₂O₄N₂ groups"}, {"frequency_cm-1": 735, "symmetry": "Au", "relative_intensity": 9, "raman_active": false, "kinetic_energy": "H 89%", "motion": "turns H₂O groups"}, {"frequency_cm-1": 775, "symmetry": "Au", "relative_intensity": 1, "raman_active": false, "kinetic_energy": "C 78%", "motion": "bends C₆H₂O₄N₂ groups"}, {"frequency_cm-1": 797, "symmetry": "Ag", "relative_intensity": null, "raman_active": true, "kinetic_energy": "H 43%, C 34%, O 18%"}, {"frequency_cm-1": 831, "symmetry": "Au", "relative_intensity": 12, "raman_active": false, "kinetic_energy": "O 51%, C 27%, H 19%"}, {"frequency_cm-1": 842, "symmetry": "Ag", "relative_intensity": null, "raman_active": true, "kinetic_energy": "C 77%", "motion": "bends C₆H₂O₄N₂ groups"}, {"frequency_cm-1": 897, "symmetry": "Ag", "relative_intensity": null, "raman_active": true, "kinetic_energy": "C 38%, O 34%, N 20%", "motion": "stretches C–C symmetrically"}, {"frequency_cm-1": 933, "symmetry": "Ag", "relative_intensity": null, "raman_active": true, "kinetic_energy": "H 93%", "motion": "turns H₂O groups"}, {"frequency_cm-1": 936, "symmetry": "Au", "relative_intensity": 0, "raman_active": false, "kinetic_energy": "H 87%", "motion": "turns H₂O groups"}, {"frequency_cm-1": 966, "symmetry": "Au", "relative_intensity": 0, "raman_active": false, "kinetic_energy": "H 58%, C 41%", "motion": "bends C₆H₂O₄N₂ groups"}, {"frequency_cm-1": 986, "symmetry": "Ag", "relative_intensity": null, "raman_active": true, "kinetic_energy": "H 72%, C 28%", "motion": "bends C₆H₂O₄N₂ groups"}, {"frequency_cm-1": 1076, "symmetry": "Au", "relative_intensity": 3, "raman_active": false, "kinetic_energy": "N 45%, C 30%, H 24%", "motion": "bends C₆H₂O₄N₂ groups"}, {"frequency_cm-1": 1182, "symmetry": "Ag", "relative_intensity": null, "raman_active": true, "kinetic_energy": "C 67%, O 18%"}, {"frequency_cm-1": 1218, "symmetry": "Au", "relative_intensity": 1, "raman_active": false, "kinetic_energy": "C 50%, H 32%, O 17%"}, {"frequency_cm-1": 1281, "symmetry": "Au", "relative_intensity": 4, "raman_active": false, "kinetic_energy": "C 59%, N 39%", "motion": "stretches C–N antisymmetrically"}, {"frequency_cm-1": 1314, "symmetry": "Ag", "relative_intensity": null, "raman_active": true, "kinetic_energy": "H 76%", "motion": "bends C₆H₂O₄N₂ groups"}, {"frequency_cm-1": 1341, "symmetry": "Au", "relative_intensity": 17, "raman_active": false, "kinetic_energy": "C 58%, N 19%, O 16%"}, {"frequency_cm-1": 1399, "symmetry": "Au", "relative_intensity": 11, "raman_active": false, "kinetic_energy": "C 70%, O 17%"}, {"frequency_cm-1": 1403, "symmetry": "Ag", "relative_intensity": null, "raman_active": true, "kinetic_energy": "C 65%, O 32%", "motion": "stretches C–O symmetrically"}, {"frequency_cm-1": 1502, "symmetry": "Au", "relative_intensity": 2, "raman_active": false, "kinetic_energy": "C 50%, H 41%"}, {"frequency_cm-1": 1516, "symmetry": "Au", "relative_intensity": 5, "raman_active": false, "kinetic_energy": "H 77%", "motion": "bends H₂O groups"}, {"frequency_cm-1": 1560, "symmetry": "Ag", "relative_intensity": null, "raman_active": true, "kinetic_energy": "C 50%, N 43%", "motion": "stretches C–N antisymmetrically"}, {"frequency_cm-1": 1572, "symmetry": "Ag", "relative_intensity": null, "raman_active": true, "kinetic_energy": "H 89%", "motion": "bends H₂O groups"}, {"frequency_cm-1": 1614, "symmetry": "Ag", "relative_intensity": null, "raman_active": true, "kinetic_energy": "C 75%"}, {"frequency_cm-1": 1657, "symmetry": "Ag", "relative_intensity": null, "raman_active": true, "kinetic_energy": "C 75%, O 17%", "motion": "stretches C–O antisymmetrically"}, {"frequency_cm-1": 1670, "symmetry": "Au", "relative_intensity": 37, "raman_active": false, "kinetic_energy": "C 62%, O 26%", "motion": "stretches C–O antisymmetrically"}, {"frequency_cm-1": 3187, "symmetry": "Ag", "relative_intensity": null, "raman_active": true, "kinetic_energy": "H 92%", "motion": "stretches C–H"}, {"frequency_cm-1": 3188, "symmetry": "Au", "relative_intensity": 12, "raman_active": false, "kinetic_energy": "H 92%", "motion": "stretches C–H"}, {"frequency_cm-1": 3228, "symmetry": "Au", "relative_intensity": 75, "raman_active": false, "kinetic_energy": "H 94%", "motion": "stretches O–H"}, {"frequency_cm-1": 3228, "symmetry": "Ag", "relative_intensity": null, "raman_active": true, "kinetic_energy": "H 94%", "motion": "stretches O–H"}, {"frequency_cm-1": 3379, "symmetry": "Ag", "relative_intensity": null, "raman_active": true, "kinetic_energy": "H 93%", "motion": "stretches O–H"}, {"frequency_cm-1": 3389, "symmetry": "Au", "relative_intensity": 100, "raman_active": false, "kinetic_energy": "H 93%", "motion": "stretches O–H"}]}, "ground_state": {"method": "r²SCAN+rVV10", "program": "dft", "energy_above_hull_meV_per_atom": 150, "magnetic_order": "none"}, "notes_on_the_results": {"notes": ["The Born charges, as means over directions and each element's atoms, are 2.34 for Zn, 0.59 for C, −1.41 for O, −0.38 for N and 0.56 for H. A line's dipole needn't follow from the mean Born charges, since their principal values run from 1.82 to 3.04 for Zn, from −0.47 to 2.64 for C, from −2.40 to −0.61 for O, from −0.76 to −0.02 for N and from 0.15 to 1.68 for H.", "The remaining notes are on the crystal's structure and ground state.", "Its volume ends 6% smaller than in the measured structure from which it began. The calculation leaves out thermal and zero-point expansion."]}, "run_times": {"this_property": ["r²SCAN+rVV10 finite-difference Γ-point phonons with their ground state (21 atoms, 96 k-points): 2.6 min on 16 vCPUs (AMD EPYC).", "r²SCAN DFPT permittivity and Born charges with their ground state (21 atoms, 96 k-points, further k-points of its own for the field's response): 17 s on 16 vCPUs (AMD EPYC).", "Together these used 46 vCPU-minutes."]}}